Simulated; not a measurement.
{"formula": "NH4AlF4", "space_group": "P4_2/mbc", "property": "band gap", "method": {"name": "HSE06, without phonons or spin–orbit coupling, but for the values that name the coupling", "program": "dft"}, "values": {"band_gap_eV": 9.45, "gap_type": "direct", "valence_top_at": "Γ", "conduction_bottom_at": "Γ", "least_direct_gap_eV": 9.45, "band_gap_with_spin_orbit_eV": 9.44}, "structure": {"cell": {"a": 5.016, "c": 12.609}, "sites": [["N", "4b", 0, 0, 0.25], ["H", "16i", 0.0013, 0.1684, 0.2033], ["Al", "4c", 0, 0.5, 0], ["F", "8f", 0, 0.5, 0.1407], ["F", "8h", 0.1958, 0.1962, 0]], "relaxed_in": "r²SCAN+rVV10", "starting_structure": "a measured one from the Crystallography Open Database"}, "ground_state": {"method": "r²SCAN+rVV10", "program": "dft", "energy_above_hull_meV_per_atom": 0, "band_gap_eV": 7.9, "magnetic_order": "none"}, "notes_on_the_results": {"notes": ["The gap with spin–orbit coupling is HSE06's, less the 0.01 eV that the coupling takes from the gap in r²SCAN on this structure."], "on_the_method": {"known_error": "In our tests on 19 halides to which it gave over 6 eV, HSE06 was 2 eV narrower than the measured gap on average."}}, "run_times": {"this_property": ["HSE06 single point with band energies (40 atoms, 16 k-points, bands at 3 k-points): 19 s on 16 vCPUs (AMD EPYC).", "r²SCAN single point (40 atoms, 32 k-points): 9 s on 4 vCPUs (AMD EPYC).", "r²SCAN single point (40 atoms, 128 k-points): 7 s on 16 vCPUs (AMD EPYC).", "r²SCAN single point with band energies (40 atoms, 32 k-points, bands at 43 k-points): 5 s on 16 vCPUs (AMD EPYC).", "r²SCAN single point with band energies (40 atoms, 32 k-points, bands at 3 k-points): 8 s on 4 vCPUs (AMD EPYC).", "r²SCAN+SOC single point with band energies (40 atoms, 32 k-points, with a search for the band edges over many further k-points): 14 s on 16 vCPUs (AMD EPYC).", "Together these used 13 vCPU-minutes.", "Of these, the runs added for a study of the band edges with spin–orbit coupling (methods run: r²SCAN, r²SCAN+SOC) used 8.1 vCPU-minutes.", "A calculation may also rest on runs that weren't added for it."]}}